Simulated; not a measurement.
{"series": "Guests put into the same voids of amorphous W₂C, in which only the guest changes", "guest": "La", "host": "amorphous W₂C", "what": "One extra La atom, put in turn into each cell's roomiest void and the roomiest that lies 4.5 Å or more from that, and the lowest way that was found out of the place in which it comes to rest. That can be the site of a host atom, which it has pushed away. These are single hops, often uphill or with neighbours moving too, and not a path across the film.", "method": "Plane-wave PAW DFT in our DFT code, in neutral cells at the host's own lattice, with a Gaussian smearing of 0.1 eV and no vibrational terms. r²SCAN relaxed the atoms to about 0.025 eV/Å, and ran climbing-image elastic bands to 0.06, at the one k-point (¼, ¼, ¼) and without the program's default test that a top has only one unstable direction. Its energies are single points with a search for lower electronic states, on a shifted 2×2×2 mesh, with a smooth cutoff centred on 510 eV, and are extrapolated to no smearing. PBEsol and RPBE have the same structures, scaled to the host's volume in that functional, with no relaxation or search of their own, so a very low barrier can come out negative. They start from r²SCAN's state, or for a foreign guest from V to Ni afresh, with a moment on it.", "search": "The learned potential PET-MAD-S 1.6 let the guest fall, up to six times, to any lower state that it found within 2 Å or behind a barrier under 0.3 eV. It then pulled it in up to 16 directions until it rested in a well 2 Å or more away, and relaxed up to six of those paths. r²SCAN ran up to four of the lowest. From r²SCAN's start, another learned potential then made bands to up to 32 points around the guest, and r²SCAN ran up to three of the lowest. Where r²SCAN met a lower start, both searches proposed again from there, for up to six rounds in all. r²SCAN's lowest band from the last start that moves the guest 1.8 Å or more is given, with any that ends in a well preferred.", "definitions": "The solution energy is the cell's with the guest, less the host's and that of an atom of the guest's element. Where the host relaxed to a lower state once the guest was taken out, that state is the reference (host_settled_by_eV). The barrier is the path's top over its start, and the top over the element is the sum of those two. Any settling of the glass along the path counts in its top and end. An element's reference is its crystal, relaxed in each functional: double hexagonal close-packed La. A rate is (kT/h) exp(−barrier/kT), with that prefactor assumed, for a guest that is already at the start. It ignores the hop back, and so is no rate of diffusion. Neighbours lie within 0.45 Å of the sum of the two covalent radii. Charges and volumes are Bader's, and are null where the program warned of unstable basins at or beside the guest, and for Be, whose charges proved erratic. Moments are Hirshfeld's, and in a host that is otherwise no magnet a small one on the cell alone may be an artefact. atoms_near lists those within 3.6 Å of the guest, by their x, y and z from it in Å. band is at the one k-point, and gives each image's distance of the guest from its start in Å, and its energy in eV. Of the other bands, an unfinished one was usually stopped as too high, so its top is no saddle, and one to no well ends under 0.05 eV below its top. band's_warnings are the program's own codes. estimated_change_at_a_relaxed_volume_eV comes from the pressures and the bulk modulus, and isn't included in any value.", "lab_check": "This missed its check. It rests on three loose measurements of Cu's activation energy, with a mark of 25% on average. The last probably includes the energy of solution, and our mean top over the element is 58% under it. We found no value that we could use for amorphous Ta–N, Ta–Si–N, Ti–Si–N, W–N or a carbide. In 32 scored cases in metallic glasses the same barrier was on average 53% off, and too low in all. So these single hops' barriers and rates shouldn't be taken for those of long-range diffusion. No solution energy was checked.", "known_errors": "Sites differ, so in nitrides and carbides a case's mean solution energy has a standard error of about 0.24 eV (34% of its typical size), and its mean barrier one of 0.23 eV (18%). In other hosts those are 0.16 eV (26%) and 0.18 eV (16%). A missed path leaves a barrier too high, and a missed site leaves a solution energy too high and usually its barrier too low. A settling of the glass that no run exposed counts as binding, and leaves a solution energy too low. The later rounds of the search lowered the first round's top by over 0.1 eV in 161 of 791 voids. In 5% of hops the motion across the top is chiefly the host's, so the barrier of the guest's own step may differ. In 15 cases, a search twice as hard from another seed moved 90 solution energies by a mean of 0.24 eV (31% of their mean size): 22 down and 14 up by over 0.1 eV, and at worst by 2.0. It moved 88 barriers by a mean of 0.29 eV (22% of their mean size): 22 down and 24 up by over 0.1 eV, and at worst by 2.5. It moved those 15 cases' mean barriers by a mean of 0.16 eV (12% of their mean size). Going from the one k-point to the mesh moved 1309 barriers of voids and vacancies by a mean of 0.05 eV (5% of their mean size), and a 3×3×3 mesh then moved 16 voids' barriers by a mean of 0.02 eV (1% of their mean size). VASP's r²SCAN, on the same structures, differed from 23 barriers by a mean of 0.005 eV (0.5% of their mean size). The test of a top's order left 13 voids' barriers unchanged, 12 of them in metallic glasses. Three more, in trial cells of nitrides, gave no comparison, as the repeat found a lower start. No larger cell was tried.", "the_host": {"cells": "3 periodic cells with no surface, chosen from four or five for a low energy and no strong Bragg peak, though so small a cell can be partly ordered or demixed. Learned potentials quenched them from the melt (NEP89, under 1 GPa, at about 200 and 800 K/ps). The learned PET-MAD-S 1.6 annealed each briefly and kept whichever of 510 or more local disturbances, swaps of unlike atoms among them, lowered it, and r²SCAN relaxed it to about zero stress. Such a glass can still settle further, and a deposited film can be more porous, less pure or crystalline.", "atoms_in_a_cell": {"C": 36, "W": 72}, "in_r²SCAN_without_spin": {"density_g_cm3": 16.52, "one_cell's_rough_bulk_modulus_GPa": 310, "states_at_the_Fermi_level_per_eV_and_atom": 0.44, "mean_Bader_charges_e": {"C": -1.6, "W": 0.8}}}, "over_the_voids": {"top_over_the_element_eV": {"count": 5, "mean": {"r²SCAN": 5.82, "PBEsol": 5.86, "RPBE": 5.65}, "r²SCAN's_range": [3.3, 7.13], "r²SCAN's_standard_error": 0.7, "methods'_agreement_beyond_0.05_eV": {"on_each_member's_sign": {"agree": 5, "disagree": 0}, "on_each_pair's_order": {"agree": 9, "disagree": 1}}}}, "voids": [{"cell": 1, "top_over_the_element_eV": {"r²SCAN": 7.13, "PBEsol": 6.97, "RPBE": 6.83}, "in_r²SCAN": {"start's_distance_from_the_void_Å": 2.3, "at_the_start": {"neighbours": {"C": {"count": 4, "shortest_Å": 2.61, "mean_Å": 2.76}, "W": {"count": 14, "shortest_Å": 2.95, "mean_Å": 3.4}}, "charge_e": 1.38, "volume_Å³": 19.3, "moment_μB": 0.0, "atoms_near": "C 1.66 0.90 -1.80; C -1.40 0.76 2.13; C -0.44 -1.58 -2.14; W -2.17 1.91 0.59; W 0.19 -2.92 -0.64; W 2.12 1.51 1.52; W 1.46 -0.94 -2.55; C -1.83 1.92 -1.59; W 0.09 -0.27 3.22; W -3.00 0.20 -1.43; W -2.72 -0.78 1.99; W 3.45 0.16 -0.62; W 0.03 2.12 -2.87; W 2.68 -0.95 2.17"}, "host_atoms_displaced_over_1_Å_at_the_start": {"C": 3, "W": 3}, "rise_in_the_cell's_pressure_on_insertion_GPa": 6.73, "estimated_change_at_a_relaxed_volume_eV": {"solution_energy": -0.62, "barrier": -0.22}, "at_the_top": {"neighbours": {"C": {"count": 4, "shortest_Å": 2.31, "mean_Å": 2.55}, "W": {"count": 14, "shortest_Å": 2.82, "mean_Å": 3.35}}, "charge_e": 1.26, "volume_Å³": 17.8, "moment_μB": 0.0, "atoms_near": "C 2.23 -0.49 0.40; C -2.16 0.93 0.27; C 0.93 2.48 0.61; C -0.14 -2.79 -0.26; W 0.64 0.99 -2.57; W 1.86 -2.35 -0.40; W 1.48 -0.52 2.64; W -1.25 2.74 0.62; W -2.97 -0.94 0.32; W -0.82 -2.09 -2.19; W -1.88 0.56 2.45; W 2.73 1.39 1.00; W -2.65 0.82 -1.82; C -0.60 -0.82 3.30; W 3.10 0.16 -1.52"}, "moving_most_across_the_top": "W, 2.8 Å from the guest", "at_the_end": {"neighbours": {"C": {"count": 5, "shortest_Å": 2.34, "mean_Å": 2.69}, "W": {"count": 14, "shortest_Å": 2.73, "mean_Å": 3.33}}, "charge_e": 1.31, "volume_Å³": 17.7, "moment_μB": 0.0}, "jump_Å": 2.66, "neighbours_left_behind": 9, "other_atoms_that_moved_over_1_Å": ["W 1.9", "W 1.6", "W 1.1"], "band": [[0.0, 0.0], [0.1, 0.12], [0.3, 0.46], [0.6, 1.11], [1.0, 1.83], [1.2, 2.69], [1.6, 3.78], [1.9, 4.3], [2.2, 4.57], [2.5, 4.48], [2.7, 4.42]], "moved_with_spin": false, "rise_in_the_cell's_pressure_from_start_to_top_GPa": 1.09}}, {"cell": 1, "top_over_the_element_eV": {"r²SCAN": 5.37, "PBEsol": 5.3, "RPBE": 5.35}, "in_r²SCAN": {"start's_distance_from_the_void_Å": 1.3, "at_the_start": {"neighbours": {"C": {"count": 4, "shortest_Å": 2.36, "mean_Å": 2.67}, "W": {"count": 15, "shortest_Å": 2.61, "mean_Å": 3.29}}, "charge_e": 1.05, "volume_Å³": 17.1, "moment_μB": 0.0, "atoms_near": "C -0.76 1.45 1.70; W 0.64 -1.95 -1.61; C 1.28 -1.13 2.04; W 1.45 1.90 -1.29; W -2.18 -1.68 -0.25; C 1.79 -0.13 -2.18; C -1.24 -1.05 -2.34; W 1.32 2.49 1.34; W 0.60 0.60 3.06; W -2.42 0.77 -1.96; W -0.50 -2.27 2.26; W 1.97 -2.54 0.63; W -2.38 0.03 2.26; W -1.50 2.94 0.42; W 0.09 0.40 -3.33; W 3.11 -0.23 1.66"}, "host_atoms_displaced_over_1_Å_at_the_start": {"W": 1}, "rise_in_the_cell's_pressure_on_insertion_GPa": 5.22, "estimated_change_at_a_relaxed_volume_eV": {"solution_energy": -0.37, "barrier": -0.23}, "at_the_top": {"neighbours": {"C": {"count": 4, "shortest_Å": 2.55, "mean_Å": 2.69}, "W": {"count": 14, "shortest_Å": 2.42, "mean_Å": 3.31}}, "charge_e": 1.05, "volume_Å³": 17.7, "moment_μB": 0.0, "atoms_near": "W -1.12 1.95 -0.89; C 0.35 -1.41 2.10; C 0.86 -0.62 -2.35; C -1.76 1.35 1.39; W -0.44 -2.11 -1.63; W 2.31 -0.68 1.70; W -0.34 0.43 2.93; C 2.32 1.31 1.36; W 0.98 -2.87 0.63; W -0.21 2.81 1.44; W 2.57 -1.39 -1.41; W -0.90 0.31 -3.19; C -2.25 -1.17 -2.36; C 2.03 2.25 -1.83; W 3.25 1.30 -0.54; W -3.12 -1.73 -0.36"}, "moving_most_across_the_top": "the guest", "at_the_end": {"neighbours": {"C": {"count": 4, "shortest_Å": 2.49, "mean_Å": 2.7}, "W": {"count": 15, "shortest_Å": 2.64, "mean_Å": 3.33}}, "charge_e": 1.2, "volume_Å³": 17.6, "moment_μB": 0.0}, "jump_Å": 2.28, "neighbours_left_behind": 9, "other_atoms_that_moved_over_1_Å": ["W 2.8", "C 1.1"], "band": [[0.0, 0.0], [0.1, 0.53], [0.3, 0.42], [0.1, 0.52], [0.2, 0.66], [0.5, 1.41], [1.1, 2.73], [2.0, 1.84], [2.3, 0.61], [2.3, -0.26], [2.3, -0.8]], "other_bands'_tops_eV": ["2.73", "3.57 (unfinished)"], "moved_with_spin": false, "rise_in_the_cell's_pressure_from_start_to_top_GPa": 1.38}}, {"cell": 2, "doubts": ["Some of these results are doubtful; see the notes after them."], "top_over_the_element_eV": {"r²SCAN": 3.3, "PBEsol": 3.37, "RPBE": 3.22}, "in_r²SCAN": {"start's_distance_from_the_void_Å": 1.2, "at_the_start": {"neighbours": {"C": {"count": 5, "shortest_Å": 2.41, "mean_Å": 2.81}, "W": {"count": 15, "shortest_Å": 2.86, "mean_Å": 3.38}}, "charge_e": 1.2, "volume_Å³": 17.9, "moment_μB": 0.0, "atoms_near": "C -0.76 -0.14 -2.29; C -0.93 -1.36 1.94; W 2.00 -2.03 -0.19; C -2.07 2.00 -0.34; W 2.16 1.60 -1.15; W -0.68 0.59 2.79; C 2.22 -0.99 1.65; W -2.72 -0.75 0.97; W -0.27 2.98 0.38; W 0.97 -1.17 -2.83; C 0.47 -2.81 -1.52; W -1.51 -2.13 -1.96; W 1.88 2.18 1.55; W -2.66 0.70 -1.85; W 0.89 -2.30 2.42; C 0.53 3.10 -1.67"}, "host_atoms_displaced_over_1_Å_at_the_start": {"C": 2, "W": 2}, "rise_in_the_cell's_pressure_on_insertion_GPa": 6.08, "estimated_change_at_a_relaxed_volume_eV": {"solution_energy": -0.5, "barrier": -0.31}, "at_the_top": {"neighbours": {"C": {"count": 5, "shortest_Å": 2.67, "mean_Å": 2.81}, "W": {"count": 14, "shortest_Å": 2.9, "mean_Å": 3.36}}, "charge_e": 1.27, "volume_Å³": 18.2, "moment_μB": 0.0, "atoms_near": "C -0.42 -1.47 -2.19; C 1.06 1.81 -1.80; C -1.58 2.29 0.27; C 1.96 -1.41 1.55; W 2.30 0.83 1.57; W -0.06 -0.83 2.84; C -2.94 -0.25 0.34; W 2.69 0.25 -1.30; W -2.34 -0.81 -1.71; W -2.22 0.96 1.97; W -1.28 2.09 -1.94; W 0.40 0.29 -3.09; W -2.23 -2.04 1.07; C -0.50 -2.67 1.99; C 1.63 2.72 1.48"}, "moving_most_across_the_top": "W, 5.8 Å from the guest", "at_the_end": {"neighbours": {"C": {"count": 5, "shortest_Å": 2.55, "mean_Å": 2.88}, "W": {"count": 11, "shortest_Å": 2.9, "mean_Å": 3.2}}, "charge_e": 1.25, "volume_Å³": 18.8, "moment_μB": 0.0}, "jump_Å": 1.94, "neighbours_left_behind": 11, "other_atoms_that_moved_over_1_Å": ["W 4.1", "C 1.6", "C 1.5", "C 1.1", "W 1.0"], "band": [[0.0, 0.0], [0.0, 0.47], [0.4, 0.43], [0.5, 0.15], [0.7, -0.92], [1.3, -1.32], [1.5, -1.4], [1.4, 0.01], [1.3, 1.29], [1.4, 0.57], [1.9, 0.32]], "band's_warnings": ["neb_end_point"], "other_bands'_tops_eV": ["3.23 (to no well)"], "moved_with_spin": false, "rise_in_the_cell's_pressure_from_start_to_top_GPa": 1.64}, "notes_on_the_results": {"doubts": ["The motion across the top is chiefly that of other atoms, so the barrier of the hopping atom's own step may differ.", "Between its ends the band dips 1.4 eV below both, so the barrier isn't that of leaving the lowest state on the way."]}}, {"cell": 2, "took_the_site_of_a_host_atom": "W", "top_over_the_element_eV": {"r²SCAN": 7.0, "PBEsol": 7.29, "RPBE": 6.81}, "in_r²SCAN": {"start's_distance_from_the_void_Å": 1.6, "at_the_start": {"neighbours": {"C": {"count": 6, "shortest_Å": 2.45, "mean_Å": 2.74}, "W": {"count": 13, "shortest_Å": 2.88, "mean_Å": 3.31}}, "charge_e": 1.36, "volume_Å³": 17.7, "moment_μB": 0.0, "atoms_near": "C -2.08 1.25 0.37; C 2.25 -0.92 -0.49; C 1.23 2.42 -0.06; C 0.70 0.06 -2.63; W 2.20 1.14 -1.46; W 1.27 -2.57 0.57; W -2.71 -0.70 1.05; C -0.85 -2.85 0.55; C 0.37 0.71 2.94; W -2.61 0.41 -1.60; W -0.48 -1.39 2.88; W -1.50 1.56 2.41; W 1.91 1.84 1.96; W 1.65 -1.69 -2.31; W 3.30 -0.09 0.97; W -1.49 3.23 -0.24"}, "host_atoms_displaced_over_1_Å_at_the_start": {"C": 1, "W": 1}, "rise_in_the_cell's_pressure_on_insertion_GPa": 6.05, "estimated_change_at_a_relaxed_volume_eV": {"solution_energy": -0.5, "barrier": -0.85}, "at_the_top": {"neighbours": {"C": {"count": 5, "shortest_Å": 2.4, "mean_Å": 2.68}, "W": {"count": 12, "shortest_Å": 2.85, "mean_Å": 3.35}}, "charge_e": 1.31, "volume_Å³": 18.8, "moment_μB": 0.0, "atoms_near": "C 2.16 0.98 0.35; C -1.89 -1.35 0.96; C -0.28 1.72 -1.93; W -0.77 -0.31 2.73; W -2.02 -1.55 -1.30; C -2.52 1.33 -0.65; C 1.36 -1.56 -2.13; W 0.51 0.04 -3.02; W 2.87 -0.58 -0.92; W -1.83 2.22 1.14; W 1.78 2.28 -1.41; W -3.35 0.13 0.87; W 2.73 0.19 2.23; W -2.20 0.87 -2.70"}, "moving_most_across_the_top": "W, 3.1 Å from the guest", "at_the_end": {"neighbours": {"C": {"count": 5, "shortest_Å": 2.4, "mean_Å": 2.54}, "W": {"count": 13, "shortest_Å": 2.89, "mean_Å": 3.33}}, "charge_e": 1.44, "volume_Å³": 17.5, "moment_μB": 0.0}, "jump_Å": 2.65, "neighbours_left_behind": 11, "other_atoms_that_moved_over_1_Å": ["W 2.2", "W 1.4", "W 1.0"], "band": [[0.0, 0.0], [0.1, 0.4], [0.2, 0.99], [0.4, 1.81], [0.7, 2.54], [1.3, 3.78], [1.7, 4.98], [2.0, 5.39], [2.3, 5.03], [2.6, 4.39], [2.6, 4.21]], "moved_with_spin": false, "rise_in_the_cell's_pressure_from_start_to_top_GPa": 3.89}}, {"cell": 3, "took_the_site_of_a_host_atom": "W", "top_over_the_element_eV": {"r²SCAN": 6.3, "PBEsol": 6.39, "RPBE": 6.05}, "in_r²SCAN": {"start's_distance_from_the_void_Å": 2.7, "at_the_start": {"neighbours": {"C": {"count": 6, "shortest_Å": 2.44, "mean_Å": 2.6}, "W": {"count": 14, "shortest_Å": 3.07, "mean_Å": 3.34}}, "charge_e": 1.46, "volume_Å³": 16.8, "moment_μB": 0.0, "atoms_near": "C 2.30 -0.61 0.53; C -2.44 -0.03 -0.09; C -0.29 -2.38 0.84; C -0.46 1.26 2.24; C 0.95 0.34 -2.58; C -0.52 2.54 -1.05; W -2.10 -0.99 -2.01; W 2.62 1.47 0.66; W 1.41 2.17 -1.68; W 2.50 -0.63 -1.70; W -2.34 -1.94 0.80; W 1.73 -2.60 0.49; W -0.25 3.02 1.09; W -2.53 1.00 1.80; W -2.49 1.99 -0.76; W -1.02 1.23 -2.94; C 1.67 -2.53 -1.78; W -0.72 -0.48 3.41"}, "host_atoms_displaced_over_1_Å_at_the_start": {"C": 2, "W": 2}, "rise_in_the_cell's_pressure_on_insertion_GPa": 5.98, "estimated_change_at_a_relaxed_volume_eV": {"solution_energy": -0.49, "barrier": -0.49}, "at_the_top": {"neighbours": {"C": {"count": 4, "shortest_Å": 2.3, "mean_Å": 2.54}, "W": {"count": 15, "shortest_Å": 2.67, "mean_Å": 3.49}}, "charge_e": 1.32, "volume_Å³": 18.2, "moment_μB": 0.0, "atoms_near": "C 1.52 0.37 -1.69; C 1.56 0.67 1.95; C -1.28 2.17 0.74; C -1.37 -2.14 -0.78; W -1.71 0.44 2.00; W 0.25 -1.14 -2.53; W 0.51 2.54 1.77; W 0.48 -1.21 2.86; W -1.34 -2.58 1.31; W 1.86 2.35 -1.18; W 2.94 -0.92 1.45; W -3.18 -0.99 -0.85; C -2.88 0.93 -1.75"}, "moving_most_across_the_top": "W, 2.8 Å from the guest", "at_the_end": {"neighbours": {"C": {"count": 4, "shortest_Å": 2.41, "mean_Å": 2.56}, "W": {"count": 15, "shortest_Å": 2.77, "mean_Å": 3.47}}, "charge_e": 1.28, "volume_Å³": 18.3, "moment_μB": 0.0}, "jump_Å": 2.27, "neighbours_left_behind": 9, "other_atoms_that_moved_over_1_Å": ["W 1.9"], "band": [[0.0, 0.0], [0.2, 0.28], [0.4, 0.23], [0.6, 0.52], [0.9, 1.69], [1.5, 2.65], [1.9, 2.96], [2.0, 3.19], [2.1, 3.25], [2.2, 3.1], [2.3, 3.02]], "moved_with_spin": false, "rise_in_the_cell's_pressure_from_start_to_top_GPa": 2.48}}, {"cell": 3, "no_barrier": "The search confirmed no path to another well. That sets no bound on its barrier.", "in_r²SCAN": {"start's_distance_from_the_void_Å": 1.4, "at_the_start": {"neighbours": {"C": {"count": 5, "shortest_Å": 2.52, "mean_Å": 2.72}, "W": {"count": 16, "shortest_Å": 2.86, "mean_Å": 3.47}}, "charge_e": 1.41, "volume_Å³": 18.4, "moment_μB": 0.0, "atoms_near": "C -2.04 -1.46 0.28; C -1.34 1.26 -1.90; C -2.06 0.95 1.58; C 2.71 0.26 -0.68; W 2.47 0.54 1.33; C 0.01 -1.48 2.45; W 0.20 0.23 -3.02; W -0.67 -2.87 0.97; W -0.08 2.96 -1.17; W -3.16 0.04 -0.62; W 0.58 0.36 3.24; W -2.13 -0.96 2.38; C 1.50 -2.87 -0.93; W 3.02 -1.70 -0.24; W -1.53 2.94 1.20; W -1.98 -2.48 -1.55; W 2.54 2.24 -1.14"}, "host_atoms_displaced_over_1_Å_at_the_start": {"C": 3, "W": 6}, "rise_in_the_cell's_pressure_on_insertion_GPa": 6.57, "estimated_change_at_a_relaxed_volume_eV": {"solution_energy": -0.59}}}], "run_times": ["a search for paths on the learned potential PET-MAD-S 1.6 (109 atoms): 3,969 s on 16 vCPUs (Intel Xeon).", "r²SCAN relaxations and elastic bands in our DFT code, for a guest in a void, 9 runs (109 atoms): 12 to 99 s each on one H100.", "searches for saddles and their ends with a learned potential, and not DFT, 6 runs (109 atoms): 4 to 9 s each on one shared H100.", "a search for paths on the learned potential PET-MAD-S 1.6, 4 runs (109 atoms): 966 to 2,283 s each on 4 vCPUs (AMD EPYC, Intel Xeon).", "searches for lower electronic states, and single points in r²SCAN, PBEsol and RPBE, in our DFT code, 6 runs (109 atoms): 32 to 90 s each on one H100.", "r²SCAN relaxation of an element's crystal in our DFT code (4 atoms): 338 s on 8 vCPUs (AMD EPYC).", "PBEsol relaxation of an element's crystal in our DFT code (4 atoms): 19 s on 8 vCPUs (AMD EPYC).", "RPBE relaxation of an element's crystal in our DFT code (4 atoms): 20 s on 8 vCPUs (AMD EPYC).", "searches for lower electronic states, and single points in r²SCAN, PBEsol and RPBE, in our DFT code, 3 runs (108 atoms): 27 to 38 s each on one H200."]}